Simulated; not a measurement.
{"formula": "MnV4O12", "space_group": "C2", "property": "band gap and magnetic moments under pressure", "method": {"name": "r²SCAN+U (U = 1.7 eV on Mn and 1 eV on V), from cells of slightly less and more volume with the shape and atoms relaxed, at 0 K", "program": "dft", "known_error": "In our tests of r²SCAN on nine mostly stiff crystals without moments, the gap's dE/d ln V was on average 1.0 eV from the measured one and its dE/dP 7 meV per GPa, though a soft crystal's error per GPa can be many times that, and those tests say nothing of a magnet's slopes."}, "notes": ["The remaining notes are on the crystal's structure and ground state.", "In our tests on oxides, the gap in r²SCAN with a U missed measured ones by 0.5 eV on average, and was about as often too wide as too narrow.", "r²SCAN+U can choose the wrong magnetic order, or give one to a crystal that really has none."], "structure": {"cell": {"a": 9.809, "b": 8.482, "c": 5.883, "beta": 109.69}, "sites": [["Mn", "2a", 0, 0.0056, 0], ["V", "4c", 0.1993, 0.6686, 0.983], ["V", "4c", 0.2201, 0.4902, 0.5095], ["O", "4c", 0.0997, 0.0054, 0.3308], ["O", "4c", 0.1208, 0.1702, 0.9538], ["O", "4c", 0.1307, 0.5763, 0.7022], ["O", "4c", 0.1318, 0.8544, 0.9602], ["O", "4c", 0.156, 0.5621, 0.2002], ["O", "4c", 0.1826, 0.3075, 0.4928]], "relaxed_in": "r²SCAN+U (U = 1.7 eV on Mn and 1 eV on V)", "starting_structure": "a calculated one from the Materials Project"}, "values": {"gap_slope_with_pressure_meV_per_GPa": 22.6, "gap_slope_with_log_volume_eV": -1.25, "least_direct_gap_slope_with_log_volume_eV": -1.61, "log_moment_slope_with_log_volume": 0.2, "hydrostatic_bulk_modulus_GPa": 55.2}, "ground_state": {"method": "r²SCAN+U", "program": "dft", "energy_above_hull_meV_per_atom": 66, "band_gap_eV": 1.78, "magnetic_order": "antiferromagnetic"}, "notes_on_the_results": {"notes": ["With 2% less and more volume (steps of 0.02 in ln V), and the shape and atoms relaxed, in the same magnetic order, the pressure changes by +1.14 and −1.07 GPa, which is a bulk modulus of 55.2 GPa. Each 1% of volume changes a by 0.17%, b by 0.55% and c by 0.28%, and the angles too.", "The r²SCAN+U gap changes by +22 meV when squeezed and by −28 meV when stretched, so dE/d ln V is −1.25 eV and dE/dP is 22.6 meV per GPa.", "The least direct gap changes by +30 meV when squeezed and by −34 meV when stretched, so its dE/d ln V is −1.61 eV and its dE/dP is 29.2 meV per GPa.", "The integral of the spin density's size, which is 0.20 μB per atom, changes by −0.39% when squeezed and by +0.42% when stretched, so d ln m/d ln V is 0.20."]}, "run_times": {"this_property": ["r²SCAN+U relaxation in a fixed cell, 9 runs (34 atoms, 90 k-points, spin-polarised): from 45 s (2 steps) to 2.6 min (7 steps) on 16 vCPUs (AMD EPYC), summing to 16 min.", "r²SCAN+U single point with band energies, 3 runs (34 atoms, 90 k-points, spin-polarised): from 49 s (bands at 31 k-points) to 82 s (bands at 59 k-points) on 16 vCPUs (AMD EPYC), summing to 3.5 min.", "Together these used 5.1 vCPU-hours."]}}